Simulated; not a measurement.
{"formula": "Rb2MgGeTe4", "space_group": "I-42m", "property": "spin–orbit splittings at the band edges", "method": {"name": "r²SCAN with spin–orbit coupling", "program": "dft", "known_error": "In our tests on 11 semiconductors with no atom heavier than tellurium, r²SCAN's split-off energies were typically 5% under the measured ones (in Carrier and Wei, arXiv:cond-mat/0403409), while its gaps are usually too narrow, and its spin splittings have had only one test against measurement (Sakano et al., arXiv:1205.3005)."}, "notes": ["The bands, and so the gap, were made self-consistent with spin–orbit coupling, with no atom moved.", "Coordinates of k are in the reciprocal axes of the conventional cell.", "The remaining notes are on the crystal's structure and ground state.", "Without spin–orbit coupling, a narrow gap in r²SCAN+rVV10 of a compound of Sb, Te, Hg or Tl can be too wide as well as too narrow.", "With spin–orbit coupling a gap in r²SCAN+rVV10 is usually too narrow, so it needn't be nearer the real one than the gap without."], "values": {"r²SCAN_gap_without_the_coupling_eV": 1.1, "r²SCAN_gap_with_the_coupling_eV": 0.87, "valence_top_at": "Γ", "conduction_bottom_at": "zone-boundary point k = (1, 0, 0)", "valence_spin_splitting_meV": 0, "valence_spin_splitting_coefficient_α_eV_Å": "under 0.05", "conduction_spin_splitting_meV": 0, "conduction_spin_splitting_coefficient_α_eV_Å": 0.07}, "structure": {"cell": {"a": 8.783, "c": 7.182}, "sites": [["Rb", "4c", 0, 0.5, 0], ["Mg", "2a", 0, 0, 0], ["Ge", "2b", 0, 0, 0.5], ["Te", "8i", 0.1643, 0.1643, 0.2723]], "relaxed_in": "r²SCAN+rVV10", "starting_structure": "a calculated one, made by putting other elements into a structure from the Materials Project or the Crystallography Open Database and relaxing it with the learned potential PET-OMat"}, "ground_state": {"method": "r²SCAN+rVV10", "program": "dft", "energy_above_hull_meV_per_atom": 0, "magnetic_order": "none"}, "notes_on_the_results": {"notes": ["Without the coupling, neither edge is a threefold level that lies clear of the other bands, so no split-off energy is given.", "Spins at the valence edge: the band's two branches lie within 1 meV of each other. Near Γ they have no splitting that is linear in k, or one with a coefficient under 0.05 eV Å. The fit gives about 0.035, which is too small to be resolved here.", "Spins at the conduction edge: the band's two branches lie within 1 meV of each other. Near the zone-boundary point k = (1, 0, 0) they part by 2αk, with a linear coefficient α of 0.07 eV Å across [0 0 1] and next to nothing along it. The spins turn the opposite way to k as k goes round the point, in Dresselhaus's pattern. Their component along any one axis makes up at most 50% of their squared length, with each direction of k weighted by its splitting squared. Rashba's pattern makes up 0% of the spins' squared length, with the same weights."]}, "run_times": {"this_property": ["r²SCAN single point, 2 runs (8 atoms): 8 s (32 k-points) and 20 s (144 k-points) on 4 vCPUs (Intel Xeon).", "r²SCAN single point with band energies, 2 runs (8 atoms, 32 k-points): 12 s (bands at 12 k-points) and 20 s (bands at 36 k-points) on 4 vCPUs (Intel Xeon).", "r²SCAN+SOC single point with band energies (8 atoms, 32 k-points, with a search for the band edges over many further k-points): 15 s on 16 vCPUs (AMD EPYC).", "Together these used 8.0 vCPU-minutes."]}}